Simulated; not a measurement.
{"formula": "CaSiO3", "space_group": "C2/c", "property": "point defect", "of": {"defect": "Si vacancy", "site": ["Si", "8f", 0.1281, 0.4528, 0.2447]}, "method": {"name": "r²SCAN supercell at one k-point, searched from several starting structures in PBEsol, corrected for its size, and set against HSE06's band edges", "program": "VASP 6.6.1, with our DFT code for the band edges and the permittivity, and pydefect 0.10.1 for the correction", "known_error": "This sort of defect wasn't checked systematically, but donors' levels deeper than 0.1 eV were 0.4 eV from measured ones on average, and anion vacancies' 0.6 eV; formation energies were 0.5 eV off for Schottky and Frenkel pairs, nearly all in halides, and a like calculation of neutral oxygen vacancies was 0.8 eV off."}, "notes": ["At a charge of −2 or above, the vacancy's holes can bond the anions around it in many ways. So further starting structures brought those anions together, or moved one towards the empty site. The most promising new structures, if any, were also relaxed in r²SCAN, and count where it finds them clearly lower. A still lower one isn't ruled out.", "Each charge's spin was chosen at a k-point that splits degenerate levels, and in PBEsol unless another came close there, so a higher one may be the true one. Only the nearest neighbours are listed, so longer bonds may be left out.", "The remaining notes are on the crystal's structure and ground state.", "A real form can lie above another if it is made at high pressure or temperature. DFT can also misrank two forms, as r²SCAN puts rutile above anatase, and hcp Co above bcc.", "The gap in r²SCAN is typically 20 to 30% too narrow, by our tests."], "caution": "Some of these results are doubtful; see the notes after them.", "values": {"stable_charges": null, "transition_levels": null, "formation_energy_with_fermi_level_at_valence_band_top_eV": null, "formation_energy_with_fermi_level_in_mid_gap_eV": null}, "structure": {"cell": {"a": 11.806, "b": 6.846, "c": 10.513, "beta": 111.26}, "sites": [["Ca", "4c", 0.25, 0.25, 0], ["Ca", "8f", 0.0869, 0.2407, 0.499], ["Si", "4e", 0, 0.8407, 0.25], ["Si", "8f", 0.1281, 0.4528, 0.2447], ["O", "4e", 0, 0.3581, 0.25], ["O", "8f", 0.0499, 0.0558, 0.8948], ["O", "8f", 0.1116, 0.3061, 0.7477], ["O", "8f", 0.1277, 0.4043, 0.096], ["O", "8f", 0.2293, 0.3989, 0.3876]], "relaxed_in": "r²SCAN", "starting_structure": "a measured one from the Crystallography Open Database"}, "ground_state": {"method": "r²SCAN", "program": "our DFT code", "energy_above_hull_meV_per_atom": 17, "magnetic_order": "none"}, "notes_on_the_results": {"notes": ["Charges from +2 to −4 were calculated, in a supercell of 90 atoms whose images lie 10.5 Å apart. There, at one mean-value k-point, away from Γ, VASP relaxed 68 defect structures with PBEsol, and then, with r²SCAN, the best at each charge that the defect held. A relaxation stops, often at its first step in the second functional, once it is predicted to gain under 4 meV more in the first or 8 meV in the second, and that gain is counted. One that runs out of steps may have up to 50 meV left. The size correction (after Kumagai and Oba) uses a static permittivity of 7.6 to 10.4 by axis. Of two sites it is on the one that is lowest at a charge of −4, by 0.37 eV in PBEsol. Its other charges were started only there, and on another site its levels may differ.", "The band edges are HSE06's, by our DFT code, 6.5 eV apart. Aligned by the mean electrostatic potential, HSE06's valence-band top lies 0.79 eV below r²SCAN's, and its conduction-band bottom 0.30 eV above r²SCAN's, whose gap is 5.45 eV with the supercell's settings. Unless it is said below, a deep level stays put while those edges move, so its depth changes by that edge's shift.", "The defect's levels aren't settled, since at a charge of −3 a run didn't finish or didn't settle.", "The study goes on without counting those runs of the defect, so none of the numbers below is settled. As the Fermi level rises through the gap, the defect's charge goes from +2 to +1, then 0, then −1, then −3, then −4. (+2/+1) lies 0.70 eV above the valence-band top and 5.84 eV below the conduction-band bottom. (+1/0) lies 1.43 eV above the valence-band top and 5.11 eV below the conduction-band bottom. (0/−1) lies 2.55 eV above the valence-band top and 3.99 eV below the conduction-band bottom. (−1/−3) isn't settled: it comes out 3.66 eV above the valence-band top and 2.88 eV below the conduction-band bottom, but would move towards the trapped hole's level by as much as that one is too deep, divided by its change of charge. The crossing (−1/−4) doesn't depend on that, and lies 4.07 eV above the valence-band top. (−3/−4) lies 4.89 eV above the valence-band top and 1.65 eV below the conduction-band bottom: its hole traps itself on a single O (one with 3 Ca neighbours). That comes from the closed shell's own orbital, counted from the band edge, which avoids the self-interaction that spreads such a carrier. This level moves with that edge, so HSE06's shift is no part of its depth.", "At a charge of −4, its 4 nearest O (at first 1.59 to 1.67 Å away) move about 0.5 Å outwards. At a charge of −1, with one unpaired electron and 97% of the atoms' spin on two O, one O atom nearby moves 2.7 Å, into the empty site, and then has 1 O at 1.36 Å. At a charge of 0, with two unpaired electrons and 93% of the atoms' spin on two O, one O atom nearby moves 1.0 Å, and then has 1 O at 1.22 Å, while one other O atom moves 0.8 Å. At a charge of +1, with one unpaired electron and 87% of the atoms' spin on three O, one O atom nearby moves 1.7 Å, into the empty site, and then has 2 O at 1.34 to 1.49 Å. At a charge of +2, one O atom nearby moves 1.5 Å, into the empty site, and then has 2 O at 1.42 to 1.45 Å, while one other O atom moves 1.4 Å, and 4 atoms have between them formed 3 O–O bonds of 1.42 to 1.46 Å. At a charge of −3 the defect has the trapped hole. 88% of its orbital is on one O. The O's 3 bonds to Ca, of 2.08 to 2.16 Å, lengthen by between 0.16 and 0.18 Å.", "Formation energy, not settled: 4.15 eV with the Fermi level in mid-gap (2.74 eV at the valence-band top and −6.54 eV at the conduction-band bottom), under the conditions of growth that favour the defect most, with a chemical potential, counted from the element at 0 K, of −7.02 eV for Si, in equilibrium with O₂ gas at 1000 K and 1 bar and solid Ca₃Si₂O₇ from the Materials Project. Under the conditions that favour it least, it costs 7.02 eV more. Where the energy is below zero, the defect would form until it had moved the Fermi level.", "At a charge of −2 the defect can capture a hole from the valence-band top, which frees 3.97 eV. Its luminescence isn't settled, since its levels aren't, so these numbers are only for information. The atoms then move, by 3.4 amu^½ Å in mass-weighted distance, and give 1.55 eV to phonons, so the emission peaks at 2.42 eV. Of that relaxation, 0.50 eV is the correction for the cell's size, mostly for the ions' polarisation beyond it. The motion and its forces are only those within the cell. By the forces that set off that motion, the phonons' mean energy is 61 meV, and so the Huang–Rhys factor is 25. That makes the band 0.72 eV wide at half its height in the cold, and 0.80 eV at 300 K. The two states' parabolas cross 0.95 eV up, which is the classical barrier to capture without light. Any error in HSE06's gap passes into these energies. This capture is at the level (−1/−2), 3.97 eV above the valence-band top and 2.57 eV below the conduction-band bottom. That isn't among the levels above, since the state at a charge of −2 misses being stable by 0.31 eV where it comes nearest. In that state, one O atom nearby moves 2.6 Å, into the empty site, and then has 1 O at 1.49 Å.", "The remaining notes are on the crystal's structure and ground state.", "The crystal lies 17 meV per atom above another structure of this formula, a measured one (COD 9005777) in space group P-1."]}, "run_times": {"this_property": ["Our DFT code, r²SCAN single point (30 atoms, 24 k-points): 11 s on 4 vCPUs (AMD EPYC).", "Our DFT code, HSE06 single point with band energies (30 atoms, 15 k-points, bands at 1 k-point): 64 s on 16 vCPUs (AMD EPYC).", "Our DFT code, r²SCAN single point with band energies (30 atoms, 63 k-points, bands at 4 k-points): 11 s on 16 vCPUs (AMD EPYC).", "Our DFT code, r²SCAN DFPT Γ-point phonons, permittivity and Born charges with their ground state (30 atoms, 24 k-points, further k-points of its own for the field's response): 6 s on one H100 GPU.", "pydefect, finite-size charge corrections, 71 runs: 2 to 10 s each on 4 vCPUs, summing to 3.2 min.", "Its runs, timed or not, include those on the perfect crystal, and any on an element, but not those behind its hull of competing phases."]}}